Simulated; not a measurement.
{"formula": "CeRu4Sb12", "space_group": "Im-3", "property": "the elastic constants, and the bulk, shear and Young's moduli, in HSE06+D3", "method": {"name": "small strains in HSE06, starting from the crystal as relaxed in HSE06+D3", "program": "dft", "run_in": "HSE06+D3", "in_general": "The crystal is relaxed in HSE06, with D3 dispersion if its ground state is in HSE06+D3 or has layers, chains or molecules, and strained slightly along each independent direction, in its magnetic order. Each cell's atoms are relaxed on a coarse k-mesh, and r²SCAN's change of stress on a fine one corrects for that, except in magnetic, correlated or nearly gapless insulators. The moduli are Hill's means at 0 K. The DFT code relaxes the crystal and each strained cell's atoms, and gives the stresses. Our own scripts combine them and fit the constants."}, "caution": "Some of these results are doubtful; see the notes after them.", "values": {"bulk_modulus_in_HSE06+D3_in_GPa": null, "shear_modulus_in_HSE06+D3_in_GPa": null, "Young's_modulus_in_HSE06+D3_in_GPa": null}, "structure": {"cell": {"a": 9.132}, "sites": [["Ce", "2a", 0, 0, 0], ["Ru", "8c", 0.25, 0.25, 0.25], ["Sb", "24g", 0, 0.1576, 0.3422]], "relaxed_in": "HSE06+D3", "starting_structure": "a calculated one from the Materials Project"}, "notes_on_the_results": {"notes": ["There are no reliable elastic constants in HSE06+D3. A strained cell lies 1.8 meV per atom lower than it would if its stress were linear in the strain, so the stresses give no reliable elastic constants. That can happen where a strain lets an open shell's orbitals or spins settle into another state, or where the crystal is near an instability.", "A linear fit to the stresses all the same gives, in GPa, C₁₁ = 250, C₁₂ = 62.7, C₄₄ = 52.8 (atoms relaxed under strains of about 2%, averaged over magnetic domains). Hill's mean of those gives a bulk modulus of 125 GPa and a shear modulus of 66.6 GPa. These numbers may be far off, and don't count as results."], "on_the_method": {"caveats": ["Its ground state is ferrimagnetic by opposed spins, unequal in size or number, on sites that are all alike in the starting structure."]}}, "run_times": {"this_calculation": ["r²SCAN+rVV10 relaxation in a fixed cell for the elastic constants, with its SCF unconverged, 3 runs (34 atoms, 5×5×5 k-mesh, spin-polarised): 9.2 to 16 min each on 16 vCPUs (AMD EPYC), summing to 41 min.", "r²SCAN+rVV10 relaxation in a fixed cell for the elastic constants, 7 runs (34 atoms, 5×5×5 k-mesh, spin-polarised): from 18 min to 39 min (both of those: 4 steps) on 16 vCPUs, summing to 3.0 h.", "HSE06+D3 relaxation in a fixed cell for the elastic constants, 7 runs (34 atoms, 8 k-points, spin-polarised): from 20 min to 79 min (both of those: 3 steps) on 32 vCPUs, summing to 5.7 h.", "HSE06+D3 relaxation in a fixed cell for the elastic constants, with its SCF unconverged, 2 runs (34 atoms, 8 k-points, spin-polarised): 3.4 to 7.1 min each on 32 vCPUs.", "r²SCAN+rVV10 single point for the elastic constants, 14 runs (34 atoms, spin-polarised): from 10 min to 56 min (both of those: 8 k-points) on 16 vCPUs, summing to 6.0 h.", "r²SCAN+rVV10 single point for the elastic constants, with its SCF unconverged, 2 runs (34 atoms, 5×5×5 k-mesh, spin-polarised): 18 to 45 min each on 16 vCPUs.", "Together these used 360 vCPU-hours."]}}